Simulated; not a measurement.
{"material": "amorphous SiO₂/largely crystalline HfO₂ with an oxide layer of 50% Ac and 50% Ge", "family": "dipole layers between amorphous silica and largely crystalline hafnia", "design": {"dopant": "Ge", "codopant": "Ac", "share": 50}, "added_cations_1e14_per_cm2": {"Ac": 3.63, "Ge": 3.63}, "method": "Learned potentials made this structure. NEP89 quenched the two films, and PET-MAD relaxed them, and then, with every mass set to 25 u, melted the middle of the stack at 5000 K, held it at 3200 K for 4.5 ps, cooled it to 1400 K in 9 ps and then to 100 K, and relaxed it. r²SCAN at 500 eV (PAW, Γ point, dipole correction) then relaxed it for up to 12 steps, towards 0.12 eV/Å. Atoms tagged 0 stayed where the potentials put them, and those tagged 2 moved as one body. The undoped stacks' and crystalline oxides' values were calculated beforehand in the DFT code, with the same PAW files. A threshold shift is the vacuum step of a blank, which is the same stack with a layer of HfO₂, less this stack's.", "check_against_measurements": "This method missed its check: for six elements, differences between mean shifts were 0.32 V off, where 0.25 was allowed and predicting no change gives 0.44. That supports a large change's direction, and not its size. The other quantities are unchecked. No measured shift was compared for Ac. No measured shift was compared for Ge.", "limits": "There is no silicon channel, gate metal or fixed charge, and the layer was put at the interface by hand. The potentials have no explicit long-range electrostatics. PET-MAD's energies favour large dipoles more than r²SCAN's do, so it probably exaggerates differences between layers. The slab's free faces can set its gap. The melt's height is fixed by an assumed volume for each oxide, which the added thickness mostly repeats.", "note": "This is one small glass. Its step scatters from glass to glass by 0.6 to 1.2 V, depending on the layer, so only the mean of many is a prediction. A state's shares are as the DFT code divides it among the atoms, and another division would give other shares.", "zero_of_the_shifts": "The blank only adds HfO₂ to HfO₂, which should shift nothing, yet its vacuum step lies 0.26 ± 0.05 V from that of the stack with no layer, for an unknown cause. So the zero of these shifts is unsure by about that much, and those from the blank were mostly more negative than the measured ones.", "threshold_shift_of_all_cells_V": {"mean": -0.442, "standard_error": 0.082, "cells": 124, "mean_from_the_stack_with_no_layer": -0.177}, "r2SCAN": {"vacuum_step_hafnia_less_silica_eV": -1.115, "slab_gap_eV": 3.937, "highest_filled_state_shares": {"Si": 0.0, "O": 0.95, "Hf": 0.05, "Ac": 0.0, "Ge": 0.0}, "lowest_empty_state_shares": {"Si": 0.02, "O": 0.55, "Hf": 0.28, "Ac": 0.07, "Ge": 0.08}, "threshold_shift_V": -0.669, "largest_force_left_eV_per_angstrom": 0.07, "dopants": {"Ac": {"effective_coordination_number": 5.52, "oxygen_bond_angstrom": 2.572, "share_of_its_oxygens_on_Si": 0.25, "share_of_its_oxygens_on_Hf": 0.75}, "Ge": {"effective_coordination_number": 3.94, "oxygen_bond_angstrom": 1.758, "share_of_its_oxygens_on_Si": 0.27, "share_of_its_oxygens_on_Hf": 0.67}}, "Si_O_Si_bridges": 43, "oxygens_on_one_Si": 10, "O_O_bonds": 0}, "structure_from_the_learned_potentials": {"cell_angstrom": [10.5, 10.5, 30.0], "elements": "Si Si Si O O Si O Si O O O O O Si O Si O Si O O O Si O O Si O O O O O Si Si Si O Si Si O Si O O O O Si O Si O O O O O Si Si O O O Si Si O O O Si O O Si O O O O O O O O O O Hf O Hf Hf Hf O O Hf O O O O O O Hf Hf O Hf Hf O O Hf Hf O O Hf Hf Hf O O O Hf O Hf O Hf Hf O O O O O Hf O O Hf O O O O O O O O O O Hf O O O O O Hf O O Hf O O O Hf O O O O O Ac O O O O Ge Ge O Ac O Ac O Ge Ge O Ac O", "tags": "0111111110000101010111011111001000110011111001111100000000010000100101112111222211211221122121221212212121112212111211221111212112112221212222211111111111111111111111", "positions_angstrom": [[6.223, 4.49, 6.781], [6.18, 4.303, 9.922], [8.495, 2.596, 11.185], [6.215, 0.625, 12.698], [9.908, 7.569, 13.7], [1.502, 5.056, 11.045], [0.917, 5.004, 9.544], [0.56, 7.307, 12.572], [0.385, 5.806, 11.998], [4.187, 0.811, 6.131], [7.568, 8.087, 6.232], [6.368, 3.982, 8.309], [7.666, 4.291, 6.033], [3.215, 7.373, 11.746], [9.73, 7.758, 7.714], [6.742, 1.398, 17.902], [4.166, 2.169, 8.325], [7.4, 10.393, 11.849], [9.373, 4.705, 7.968], [9.041, 2.824, 12.674], [7.159, 0.624, 16.449], [4.689, 1.031, 12.302], [4.89, 8.663, 6.586], [2.423, 9.401, 15.602], [8.368, 8.106, 13.574], [6.572, 5.804, 10.5], [7.398, 7.14, 12.709], [6.644, 9.415, 10.796], [3.679, 10.112, 8.424], [10.27, 10.38, 7.441], [6.932, 9.43, 9.191], [9.988, 9.17, 8.455], [6.169, 7.696, 7.041], [6.127, 0.39, 8.606], [6.196, 6.337, 12.005], [4.556, 4.097, 12.297], [9.416, 6.224, 5.684], [9.2, 7.764, 6.179], [9.633, 3.124, 10.162], [5.912, 4.912, 12.852], [2.148, 7.424, 13.041], [1.776, 3.578, 11.595], [1.399, 9.383, 10.639], [8.571, 9.499, 9.132], [10.389, 3.931, 8.98], [4.808, 7.21, 12.074], [8.294, 0.971, 11.056], [7.087, 3.23, 10.722], [2.766, 6.077, 10.887], [8.334, 9.579, 12.892], [9.216, 4.729, 6.338], [3.746, 9.859, 6.804], [6.428, 7.874, 8.665], [5.076, 3.48, 6.176], [2.205, 9.547, 6.264], [0.645, 10.102, 6.108], [0.906, 2.618, 6.438], [0.977, 9.071, 9.075], [0.717, 1.18, 5.636], [4.693, 4.089, 10.668], [3.995, 2.358, 6.705], [5.842, 6.102, 6.743], [2.51, 2.918, 6.312], [4.596, 0.791, 9.087], [4.439, 0.94, 10.706], [0.59, 2.769, 8.058], [10.373, 3.712, 5.762], [1.232, 0.367, 11.2], [10.183, 8.895, 5.413], [3.438, 4.883, 13.181], [9.508, 2.624, 15.614], [5.812, 5.575, 16.395], [9.789, 4.599, 22.765], [5.587, 2.511, 17.556], [8.307, 4.409, 19.142], [8.224, 4.482, 17.151], [1.04, 0.464, 23.058], [6.289, 8.373, 24.155], [2.785, 3.126, 24.157], [6.289, 9.846, 22.766], [3.23, 3.948, 18.5], [2.724, 0.05, 20.242], [6.288, 1.874, 22.572], [0.912, 0.579, 20.866], [7.937, 2.182, 18.721], [4.537, 1.829, 24.53], [1.039, 1.834, 24.53], [8.158, 5.311, 14.834], [9.362, 7.338, 20.324], [9.788, 3.128, 24.158], [2.79, 9.849, 22.772], [3.154, 7.047, 20.229], [6.286, 3.125, 24.157], [2.18, 6.318, 18.434], [1.039, 7.082, 24.531], [9.792, 8.377, 24.159], [9.86, 4.798, 15.722], [2.789, 1.877, 22.572], [4.573, 0.502, 20.982], [4.538, 0.462, 23.057], [4.536, 5.711, 23.051], [3.963, 5.534, 17.339], [6.292, 7.123, 22.568], [7.645, 6.47, 18.686], [8.034, 1.83, 24.528], [6.294, 9.783, 20.512], [1.023, 4.451, 14.55], [7.594, 6.601, 16.689], [8.04, 7.08, 24.524], [1.038, 5.716, 23.054], [9.66, 1.384, 20.103], [1.035, 4.276, 24.584], [9.969, 5.769, 19.137], [6.372, 4.435, 19.619], [3.708, 3.886, 15.796], [4.537, 4.271, 24.578], [3.416, 2.217, 17.049], [2.48, 8.812, 19.444], [9.795, 1.879, 22.574], [2.789, 8.375, 24.157], [9.776, 6.642, 16.51], [10.205, 8.59, 19.165], [4.472, 5.595, 21.002], [8.028, 0.469, 20.915], [8.037, 4.272, 24.58], [8.074, 5.697, 20.982], [9.791, 9.849, 22.77], [4.695, 6.641, 18.781], [10.043, 3.336, 19.96], [6.288, 4.596, 22.765], [1.09, 4.691, 19.233], [4.915, 8.285, 20.608], [4.54, 7.078, 24.524], [2.787, 7.126, 22.57], [9.799, 7.128, 22.571], [1.663, 1.734, 16.167], [8.037, 5.711, 23.053], [6.655, 8.351, 17.304], [2.786, 4.599, 22.769], [8.038, 0.461, 23.057], [4.541, 9.519, 24.582], [8.037, 9.521, 24.583], [1.041, 9.525, 24.587], [6.238, 6.574, 20.254], [5.319, 9.242, 14.886], [10.348, 1.05, 18.199], [2.811, 6.319, 15.827], [2.895, 8.731, 10.918], [6.112, 0.239, 18.808], [6.663, 3.569, 15.219], [0.317, 8.431, 11.454], [7.58, 8.262, 20.493], [4.602, 2.58, 12.858], [3.074, 1.32, 18.83], [2.671, 4.943, 14.749], [0.129, 2.171, 16.891], [3.592, 0.211, 13.194], [1.029, 8.233, 17.221], [4.339, 1.068, 15.753], [0.78, 1.968, 12.838], [7.862, 8.324, 15.126], [6.644, 9.454, 16.003], [3.783, 10.143, 14.903], [0.491, 3.888, 17.386], [4.774, 3.092, 20.414], [1.472, 5.821, 20.868]]}, "structure_after_r2SCAN": {"cell_angstrom": [10.5, 10.5, 30.0], "elements": "Si Si Si O O Si O Si O O O O O Si O Si O Si O O O Si O O Si O O O O O Si Si Si O Si Si O Si O O O O Si O Si O O O O O Si Si O O O Si Si O O O Si O O Si O O O O O O O O O O Hf O Hf Hf Hf O O Hf O O O O O O Hf Hf O Hf Hf O O Hf Hf O O Hf Hf Hf O O O Hf O Hf O Hf Hf O O O O O Hf O O Hf O O O O O O O O O O Hf O O O O O Hf O O Hf O O O Hf O O O O O Ac O O O O Ge Ge O Ac O Ac O Ge Ge O Ac O", "tags": "0111111110000101010111011111001000110011111001111100000000010000100101112111222211211221122121221212212121112212111211221111212112112221212222211111111111111111111111", "positions_angstrom": [[6.223, 4.49, 6.781], [6.239, 4.237, 9.896], [8.505, 2.562, 11.185], [6.393, 0.655, 12.668], [10.088, 7.468, 13.598], [1.663, 4.953, 10.965], [0.962, 4.976, 9.507], [0.739, 7.178, 12.494], [0.58, 5.653, 11.997], [4.187, 0.811, 6.131], [7.568, 8.087, 6.232], [6.368, 3.982, 8.309], [7.666, 4.291, 6.033], [3.356, 7.305, 11.628], [9.73, 7.758, 7.714], [7.117, 1.082, 17.694], [4.166, 2.169, 8.325], [7.541, 10.348, 11.83], [9.373, 4.705, 7.968], [8.861, 2.835, 12.721], [7.531, 0.288, 16.268], [4.831, 0.958, 12.274], [4.89, 8.663, 6.586], [2.784, 9.128, 15.535], [8.551, 7.968, 13.457], [6.714, 5.713, 10.432], [7.566, 7.026, 12.59], [6.698, 9.421, 10.797], [3.679, 10.112, 8.424], [10.27, 10.38, 7.441], [6.934, 9.434, 9.186], [9.988, 9.17, 8.455], [6.169, 7.696, 7.041], [6.127, 0.39, 8.606], [6.327, 6.252, 11.929], [4.661, 4.015, 12.217], [9.416, 6.224, 5.684], [9.2, 7.764, 6.179], [9.672, 3.163, 10.224], [6.038, 4.818, 12.752], [2.32, 7.361, 12.938], [1.971, 3.471, 11.463], [1.488, 9.299, 10.616], [8.571, 9.499, 9.132], [10.389, 3.931, 8.98], [4.953, 7.14, 11.952], [8.484, 0.918, 11.07], [7.087, 3.071, 10.629], [2.886, 6.018, 10.766], [8.45, 9.472, 12.842], [9.216, 4.729, 6.338], [3.746, 9.859, 6.804], [6.428, 7.874, 8.665], [5.076, 3.48, 6.176], [2.205, 9.547, 6.264], [0.645, 10.102, 6.108], [0.906, 2.618, 6.438], [0.977, 9.071, 9.075], [0.717, 1.18, 5.636], [4.757, 4.043, 10.6], [3.995, 2.358, 6.705], [5.842, 6.102, 6.743], [2.51, 2.918, 6.312], [4.596, 0.791, 9.087], [4.512, 0.918, 10.694], [0.59, 2.769, 8.058], [10.373, 3.712, 5.762], [1.322, 0.242, 11.261], [10.183, 8.895, 5.413], [3.571, 4.86, 13.047], [9.922, 2.25, 15.301], [6.136, 5.247, 16.171], [10.206, 4.145, 22.528], [5.963, 2.198, 17.372], [8.719, 4.01, 18.892], [8.555, 4.091, 16.901], [1.457, 0.01, 22.82], [6.706, 7.918, 23.917], [3.202, 2.672, 23.92], [6.706, 9.392, 22.528], [3.592, 3.577, 18.273], [3.132, -0.332, 20.007], [6.706, 1.42, 22.335], [1.32, 0.176, 20.63], [8.339, 1.82, 18.515], [4.954, 1.375, 24.293], [1.456, 1.38, 24.293], [8.466, 5.086, 14.653], [9.77, 6.919, 20.121], [10.206, 2.674, 23.92], [3.207, 9.395, 22.534], [3.568, 6.653, 20.024], [6.703, 2.671, 23.919], [2.579, 5.935, 18.284], [1.456, 6.628, 24.293], [10.209, 7.923, 23.922], [10.134, 4.526, 15.575], [3.206, 1.422, 22.334], [4.978, 0.058, 20.755], [4.956, 0.008, 22.819], [4.954, 5.257, 22.813], [4.321, 5.197, 17.13], [6.709, 6.669, 22.331], [8.044, 6.077, 18.462], [8.452, 1.376, 24.291], [6.714, 9.367, 20.262], [1.294, 4.135, 14.4], [7.869, 6.279, 16.485], [8.457, 6.626, 24.286], [1.455, 5.262, 22.817], [10.078, 0.953, 19.83], [1.452, 3.822, 24.346], [10.375, 5.388, 18.894], [6.802, 4.045, 19.406], [4.008, 3.597, 15.575], [4.954, 3.817, 24.341], [3.795, 1.903, 16.838], [2.896, 8.422, 19.25], [10.212, 1.425, 22.336], [3.207, 7.921, 23.92], [10.081, 6.338, 16.334], [10.584, 8.271, 19.075], [4.869, 5.172, 20.774], [8.458, 0.027, 20.671], [8.454, 3.818, 24.342], [8.5, 5.26, 20.754], [10.208, 9.395, 22.533], [5.093, 6.249, 18.574], [10.475, 2.907, 19.733], [6.705, 4.142, 22.528], [1.484, 4.297, 19.029], [5.337, 7.866, 20.396], [4.957, 6.624, 24.286], [3.205, 6.672, 22.333], [10.216, 6.674, 22.334], [2.068, 1.459, 15.901], [8.455, 5.257, 22.815], [6.91, 8.021, 17.188], [3.203, 4.145, 22.531], [8.456, 0.007, 22.82], [4.958, 9.065, 24.344], [8.454, 9.067, 24.345], [1.458, 9.071, 24.35], [6.646, 6.152, 20.031], [5.613, 8.932, 14.726], [10.742, 0.672, 17.906], [3.061, 6.036, 15.718], [3.005, 8.657, 10.802], [6.481, -0.058, 18.624], [7.034, 3.221, 14.845], [0.442, 8.258, 11.353], [7.978, 7.831, 20.282], [4.701, 2.51, 12.814], [3.458, 0.944, 18.598], [2.914, 4.677, 14.637], [0.513, 1.827, 16.618], [3.824, 0.01, 13.11], [1.406, 7.868, 17.089], [4.769, 0.774, 15.569], [0.797, 1.954, 12.809], [8.105, 8.076, 15.022], [6.896, 9.15, 15.899], [4.098, 9.869, 14.768], [0.802, 3.525, 17.188], [5.195, 2.651, 20.147], [1.835, 5.403, 20.672]]}, "run_times": ["melt and quench of 2 cells with the learned potential PET-MAD, 64 runs (166 atoms): 2,563 to 6,130 s each on 4 vCPUs (AMD EPYC, Intel Xeon).", "r²SCAN relaxation, 128 runs (166 atoms): 280 to 3,673 s each on 16 vCPUs (AMD EPYC, Intel Xeon).", "HSE06 single point, 4 runs (166 atoms): 729 to 1,142 s each on 16 vCPUs (AMD EPYC)."]}